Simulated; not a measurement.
{"material": "amorphous SiO₂/largely crystalline HfO₂ with an oxide layer of 75% Ba and 25% Ga", "family": "dipole layers between amorphous silica and largely crystalline hafnia", "design": {"dopant": "Ba", "codopant": "Ga", "share": 25}, "added_cations_1e14_per_cm2": {"Ba": 5.44, "Ga": 1.81}, "method": "Learned potentials made this structure. NEP89 quenched the two films, and PET-MAD relaxed them, and then, with every mass set to 25 u, melted the middle of the stack at 5000 K, held it at 3200 K for 4.5 ps, cooled it to 1400 K in 9 ps and then to 100 K, and relaxed it. r²SCAN at 500 eV (PAW, Γ point, dipole correction) then relaxed it for up to 12 steps, towards 0.12 eV/Å. Atoms tagged 0 stayed where the potentials put them, and those tagged 2 moved as one body. The undoped stacks' and crystalline oxides' values were calculated beforehand in the DFT code, with the same PAW files. A threshold shift is the vacuum step of a blank, which is the same stack with a layer of HfO₂, less this stack's.", "check_against_measurements": "This method missed its check: for six elements, differences between mean shifts were 0.32 V off, where 0.25 was allowed and predicting no change gives 0.44. That supports a large change's direction, and not its size. The other quantities are unchecked. No measured shift was compared for Ba. No measured shift was compared for Ga.", "limits": "There is no silicon channel, gate metal or fixed charge, and the layer was put at the interface by hand. The potentials have no explicit long-range electrostatics. PET-MAD's energies favour large dipoles more than r²SCAN's do, so it probably exaggerates differences between layers. The slab's free faces can set its gap. The melt's height is fixed by an assumed volume for each oxide, which the added thickness mostly repeats.", "note": "This is one small glass. Its step scatters from glass to glass by 0.6 to 1.2 V, depending on the layer, so only the mean of many is a prediction. A state's shares are as the DFT code divides it among the atoms, and another division would give other shares.", "zero_of_the_shifts": "The blank only adds HfO₂ to HfO₂, which should shift nothing, yet its vacuum step lies 0.26 ± 0.05 V from that of the stack with no layer, for an unknown cause. So the zero of these shifts is unsure by about that much, and those from the blank were mostly more negative than the measured ones.", "threshold_shift_of_all_cells_V": {"mean": -0.986, "standard_error": 0.088, "cells": 128, "mean_from_the_stack_with_no_layer": -0.721}, "r2SCAN": {"vacuum_step_hafnia_less_silica_eV": -0.417, "slab_gap_eV": 3.665, "highest_filled_state_shares": {"Si": 0.05, "O": 0.94, "Hf": 0.0, "Ba": 0.02, "Ga": 0.0}, "lowest_empty_state_shares": {"Si": 0.07, "O": 0.62, "Hf": 0.04, "Ba": 0.23, "Ga": 0.04}, "threshold_shift_V": -1.184, "largest_force_left_eV_per_angstrom": 0.094, "dopants": {"Ba": {"effective_coordination_number": 4.69, "oxygen_bond_angstrom": 2.69, "share_of_its_oxygens_on_Si": 0.6, "share_of_its_oxygens_on_Hf": 0.44}, "Ga": {"effective_coordination_number": 4.2, "oxygen_bond_angstrom": 1.888, "share_of_its_oxygens_on_Si": 0.44, "share_of_its_oxygens_on_Hf": 0.67}}, "Si_O_Si_bridges": 42, "oxygens_on_one_Si": 12, "O_O_bonds": 0}, "structure_from_the_learned_potentials": {"cell_angstrom": [10.5, 10.5, 29.0], "elements": "Si Si Si Si O Si O O O O O O O O Si O Si O O O O Si Si O Si O Si Si O Si O Si O O Si O O Si Si O Si O O O Si O Si O O O O O O O O Si O O O Si O O O O O O Si O O O Si O O O O Hf Hf Hf O O Hf O Hf O Hf O O Hf O O Hf Hf O O Hf Hf O O Hf Hf O O O O Hf O O Hf O Hf O O Hf O O O O O O O Hf O O O O Hf Hf O O O O O Hf Hf O O O O O O O O Hf Hf Ba O Ba O O O O Ba Ga Ba Ba O Ga O O Ba O", "tags": "10110101010010101001100110010000001010010001110011011111001011010101111012222222211112211112212111111122111221212121221211121121221112221212222211111111111111111", "positions_angstrom": [[4.426, 2.253, 14.612], [0.029, 0.477, 6.039], [2.748, 0.968, 12.725], [2.164, 2.038, 9.861], [0.359, 4.674, 5.4], [9.798, 2.696, 10.746], [9.82, 3.483, 7.422], [9.503, 1.212, 11.424], [0.684, 6.24, 7.61], [7.538, 0.396, 16.391], [0.181, 1.954, 5.388], [3.672, 9.9, 7.691], [0.51, 6.951, 10.153], [10.15, 7.222, 5.411], [3.826, 4.309, 9.043], [7.643, 7.976, 5.489], [1.541, 6.536, 8.914], [6.54, 6.491, 7.287], [8.519, 3.264, 5.119], [3.786, 9.5, 10.379], [1.777, 8.477, 11.746], [5.299, 6.483, 8.299], [2.772, 0.63, 7.09], [4.133, 1.856, 13.061], [8.715, 10.263, 11.22], [7.267, 3.893, 7.341], [9.726, 9.904, 8.56], [4.302, 6.068, 15.346], [4.418, 3.445, 7.79], [9.18, 8.419, 5.915], [9.658, 9.838, 5.24], [4.358, 3.107, 6.22], [4.987, 6.878, 5.208], [2.139, 1.494, 8.318], [6.611, 4.418, 14.58], [1.559, 10.446, 6.248], [3.162, 3.222, 14.846], [0.732, 6.16, 5.98], [6.57, 6.749, 5.698], [5.152, 7.973, 8.879], [3.713, 6.039, 5.871], [9.44, 8.628, 7.534], [3.912, 6.239, 7.475], [3.398, 3.137, 10.09], [3.771, 8.841, 8.92], [4.243, 7.539, 12.196], [8.556, 4.02, 8.296], [9.779, 0.637, 7.484], [3.457, 9.979, 12.955], [9.686, 8.899, 11.528], [2.232, 6.563, 5.478], [0.696, 2.671, 9.93], [5.109, 5.301, 9.45], [7.486, 10.174, 12.178], [8.572, 3.127, 9.714], [0.546, 8.517, 10.722], [7.074, 5.351, 5.048], [8.817, 5.601, 8.619], [9.967, 3.77, 11.92], [9.993, 3.36, 5.811], [2.455, 5.229, 9.304], [2.4, 1.073, 11.12], [3.708, 4.437, 5.523], [0.55, 9.578, 9.464], [3.584, 1.677, 6.131], [7.166, 4.886, 16.052], [7.146, 3.866, 5.717], [1.479, 1.315, 13.592], [2.491, 7.844, 8.841], [8.506, 10.143, 9.594], [3.397, 8.816, 11.82], [5.812, 2.971, 5.486], [2.567, 3.189, 18.018], [0.668, 6.757, 23.899], [7.672, 6.756, 23.892], [4.172, 0.138, 22.421], [5.921, 2.802, 23.522], [7.671, 0.139, 22.423], [5.921, 4.273, 22.129], [9.423, 6.801, 21.936], [9.42, 2.802, 23.528], [6.011, 3.056, 17.961], [7.187, 6.882, 16.657], [8.739, 6.107, 17.96], [0.591, 9.705, 18.747], [5.922, 6.8, 21.936], [9.422, 4.273, 22.138], [4.226, 4.537, 18.664], [0.811, 2.878, 19.967], [4.256, 5.687, 20.328], [7.773, 9.909, 18.375], [7.672, 5.387, 22.419], [7.667, 3.95, 23.949], [0.415, 5.67, 20.082], [0.671, 5.389, 22.424], [7.615, 4.392, 18.6], [4.214, 2.971, 19.934], [7.649, 8.288, 20.108], [0.772, 4.32, 18.597], [2.522, 1.642, 19.766], [8.224, 7.736, 15.323], [5.953, 5.741, 18.386], [2.418, 1.553, 21.939], [2.42, 9.526, 22.138], [9.424, 1.91, 19.855], [0.681, 0.435, 20.366], [7.587, 2.951, 20.037], [0.669, 0.14, 22.425], [5.923, 1.55, 21.939], [5.912, 7.215, 19.842], [2.417, 6.804, 21.941], [2.452, 5.625, 18.527], [4.171, 5.388, 22.42], [9.41, 3.463, 18.351], [4.173, 6.754, 23.894], [5.884, 0.47, 18.314], [9.42, 9.524, 22.133], [4.172, 3.947, 23.947], [4.153, 0.485, 20.343], [5.922, 9.522, 22.132], [5.85, 1.724, 19.872], [7.705, 0.449, 20.2], [4.085, 4.997, 16.587], [0.67, 1.507, 23.9], [4.653, 1.031, 15.678], [9.286, 7.149, 19.79], [2.421, 2.801, 23.525], [9.543, 0.615, 18.34], [7.67, 9.198, 23.949], [0.668, 9.199, 23.95], [0.592, 8.238, 20.19], [0.771, 4.547, 16.458], [2.355, 7.182, 19.773], [2.42, 8.052, 23.526], [4.172, 9.196, 23.948], [0.671, 3.95, 23.952], [9.421, 8.586, 18.157], [7.671, 1.507, 23.898], [6.5, 8.317, 17.923], [4.17, 1.505, 23.894], [2.421, 4.274, 22.136], [9.42, 1.553, 21.942], [5.921, 8.05, 23.522], [9.42, 8.051, 23.522], [3.112, 5.341, 12.406], [7.708, 4.413, 13.458], [4.018, 9.384, 17.314], [5.227, 5.281, 14.193], [7.73, 5.64, 20.27], [2.827, 6.344, 14.778], [2.146, 0.423, 18.242], [8.457, 5.767, 11.123], [6.173, 1.557, 16.742], [0.301, 7.071, 15.983], [9.802, 2.477, 14.136], [4.137, 8.126, 19.61], [2.489, 4.004, 16.288], [5.95, 2.892, 14.831], [1.791, 8.198, 17.952], [6.384, 9.374, 14.135], [5.244, 7.3, 15.798]]}, "structure_after_r2SCAN": {"cell_angstrom": [10.5, 10.5, 29.0], "elements": "Si Si Si Si O Si O O O O O O O O Si O Si O O O O Si Si O Si O Si Si O Si O Si O O Si O O Si Si O Si O O O Si O Si O O O O O O O O Si O O O Si O O O O O O Si O O O Si O O O O Hf Hf Hf O O Hf O Hf O Hf O O Hf O O Hf Hf O O Hf Hf O O Hf Hf O O O O Hf O O Hf O Hf O O Hf O O O O O O O Hf O O O O Hf Hf O O O O O Hf Hf O O O O O O O O Hf Hf Ba O Ba O O O O Ba Ga Ba Ba O Ga O O Ba O", "tags": "10110101010010101001100110010000001010010001110011011111001011010101111012222222211112211112212111111122111221212121221211121121221112221212222211111111111111111", "positions_angstrom": [[3.929, 2.826, 14.484], [0.029, 0.477, 6.039], [2.56, 1.09, 12.725], [2.104, 2.089, 9.843], [0.359, 4.674, 5.4], [9.776, 2.751, 10.736], [9.82, 3.483, 7.422], [9.556, 1.244, 11.358], [0.684, 6.24, 7.61], [7.082, 1.125, 16.099], [0.181, 1.954, 5.388], [3.672, 9.9, 7.691], [0.54, 6.975, 10.179], [10.15, 7.222, 5.411], [3.828, 4.306, 9.045], [7.643, 7.976, 5.489], [1.543, 6.557, 8.911], [6.54, 6.491, 7.287], [8.519, 3.264, 5.119], [3.761, 9.642, 10.328], [1.762, 8.618, 11.715], [5.299, 6.483, 8.299], [2.772, 0.63, 7.09], [3.801, 2.173, 13.001], [8.719, 10.327, 11.195], [7.267, 3.893, 7.341], [9.726, 9.904, 8.56], [3.974, 6.663, 15.008], [4.418, 3.445, 7.79], [9.18, 8.419, 5.915], [9.658, 9.838, 5.24], [4.358, 3.107, 6.22], [4.987, 6.878, 5.208], [2.139, 1.494, 8.318], [6.262, 4.921, 14.432], [1.559, 10.446, 6.248], [2.665, 3.843, 14.515], [0.732, 6.16, 5.98], [6.57, 6.749, 5.698], [5.142, 7.973, 8.893], [3.713, 6.039, 5.871], [9.44, 8.628, 7.534], [3.912, 6.239, 7.475], [3.375, 3.136, 10.076], [3.777, 8.867, 8.93], [4.198, 7.689, 12.092], [8.556, 4.02, 8.296], [9.779, 0.637, 7.484], [3.418, 10.172, 12.905], [9.677, 8.95, 11.525], [2.232, 6.563, 5.478], [0.676, 2.824, 9.907], [5.111, 5.301, 9.445], [7.451, 10.304, 12.091], [8.544, 3.13, 9.698], [0.53, 8.563, 10.71], [7.074, 5.351, 5.048], [8.817, 5.601, 8.619], [9.856, 3.831, 11.918], [9.993, 3.36, 5.811], [2.46, 5.248, 9.294], [2.199, 1.131, 11.125], [3.708, 4.437, 5.523], [0.558, 9.585, 9.433], [3.584, 1.677, 6.131], [6.758, 5.514, 15.872], [7.146, 3.866, 5.717], [1.321, 1.3, 13.672], [2.503, 7.857, 8.857], [8.502, 10.144, 9.574], [3.374, 8.98, 11.781], [5.812, 2.971, 5.486], [2.086, 3.962, 17.694], [0.181, 7.594, 23.613], [7.185, 7.593, 23.606], [3.684, 0.975, 22.135], [5.434, 3.639, 23.236], [7.184, 0.976, 22.137], [5.434, 5.11, 21.843], [8.936, 7.638, 21.65], [8.933, 3.639, 23.242], [5.574, 3.765, 17.731], [6.755, 7.555, 16.4], [8.307, 6.847, 17.696], [0.127, 10.482, 18.487], [5.435, 7.637, 21.65], [8.934, 5.11, 21.852], [3.743, 5.303, 18.377], [0.352, 3.693, 19.66], [3.744, 6.487, 20.026], [7.309, 10.631, 18.161], [7.184, 6.224, 22.133], [7.18, 4.787, 23.663], [-0.032, 6.476, 19.751], [0.184, 6.226, 22.138], [7.154, 5.133, 18.344], [3.74, 3.758, 19.637], [7.172, 9.098, 19.786], [0.299, 5.088, 18.264], [2.049, 2.437, 19.461], [7.845, 8.388, 15.097], [5.484, 6.48, 18.108], [1.93, 2.39, 21.653], [1.933, 10.363, 21.852], [8.964, 2.692, 19.574], [0.191, 1.257, 20.074], [7.131, 3.744, 19.794], [0.182, 0.977, 22.139], [5.436, 2.387, 21.653], [5.437, 7.98, 19.549], [1.93, 7.641, 21.655], [1.987, 6.408, 18.159], [3.684, 6.225, 22.134], [8.943, 4.206, 18.056], [3.686, 7.592, 23.609], [5.451, 1.164, 18.078], [8.933, 10.361, 21.847], [3.685, 4.784, 23.661], [3.674, 1.29, 20.051], [5.435, 10.359, 21.846], [5.379, 2.488, 19.592], [7.242, 1.246, 19.938], [3.734, 5.624, 16.28], [0.183, 2.344, 23.614], [4.08, 1.743, 15.667], [8.831, 7.93, 19.51], [1.934, 3.638, 23.239], [9.052, 1.368, 18.066], [7.182, 10.035, 23.663], [0.181, 10.036, 23.664], [0.134, 9.042, 19.936], [0.308, 5.236, 16.098], [1.876, 7.94, 19.473], [1.932, 8.889, 23.24], [3.684, 10.034, 23.663], [0.184, 4.787, 23.666], [8.98, 9.337, 17.883], [7.184, 2.344, 23.612], [6.053, 9.031, 17.592], [3.683, 2.342, 23.608], [1.934, 5.111, 21.85], [8.933, 2.39, 21.656], [5.434, 8.887, 23.236], [8.933, 8.888, 23.236], [2.843, 5.572, 12.215], [7.416, 4.748, 13.372], [3.536, 10.068, 17.011], [4.934, 5.8, 13.946], [7.242, 6.46, 19.987], [2.47, 6.814, 14.458], [1.672, 1.188, 17.957], [8.336, 5.839, 11.107], [5.724, 2.273, 16.526], [-0.162, 7.847, 15.729], [9.759, 2.819, 14.251], [3.665, 8.896, 19.307], [2.064, 4.814, 15.941], [5.47, 3.459, 14.714], [1.304, 8.955, 17.682], [6.11, 10.109, 14.052], [4.859, 7.933, 15.447]]}, "run_times": ["melt and quench of 2 cells with the learned potential PET-MAD, 64 runs (161 atoms): 2,061 to 5,702 s each on 4 vCPUs (AMD EPYC, Intel Xeon).", "r²SCAN relaxation, 128 runs (161 atoms): 118 to 1,322 s each on 16 vCPUs (AMD EPYC, Intel Xeon).", "HSE06 single point, 4 runs (161 atoms): 533 to 965 s each on 16 vCPUs (AMD EPYC, Intel Xeon)."]}